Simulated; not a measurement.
{"formula": "Ca2LaMoO6", "space_group": "P-1", "property": "Bader charges", "method": {"name": "r²SCAN+U (U = 2.7 eV on Mo), with Bader's analysis of the density", "program": "our DFT code", "known_error": "In our tests on over 100 crystals, our DFT code's and VASP's mean charges of an element differed by 0.01 e in the median, and by about 0.3 e at most, in perchlorates, where our DFT code's match a calculation with all the electrons."}, "notes": ["A Bader charge is not an oxidation state: in a salt it's usually smaller, and in an alloy it also counts how the atoms share the space.", "Our own script averages the atoms' charges, and gives any maximum of the density on a bond between two like atoms of a non-metal or metalloid to those atoms.", "The remaining notes are on the crystal's structure and ground state.", "The gap in r²SCAN+U may be too narrow, but a U on Mo or W can also open a gap in a crystal that is really a metal.", "r²SCAN+U can choose the wrong magnetic order, or give one to a crystal that really has none.", "A U can give moments to a compound with one d electron that really has none, as it does the metal SrVO₃, and VO₂, whose ions really pair."], "structure": {"cell": {"a": 5.597, "b": 5.608, "c": 6.354, "alpha": 90.33, "beta": 115.72, "gamma": 119.41}, "sites": [["Ca", "2i", 0.4031, 0.1967, 0.6074], ["La", "1a", 0, 0, 0], ["Mo", "1g", 0, 0.5, 0.5], ["O", "2i", 0.0684, 0.2339, 0.6974], ["O", "2i", 0.1265, 0.3834, 0.3039], ["O", "2i", 0.4603, 0.8278, 0.7032]], "relaxed_in": "r²SCAN+U (U = 2.7 eV on Mo)", "starting_structure": "a calculated one from the Alexandria database"}, "values": {"mean_charges_e": {"Ca": 1.57, "La": 2.16, "Mo": 2.65, "O": -1.33}, "mean_basin_volumes_Å3": {"Ca": 12.5, "La": 20.0, "Mo": 9.5, "O": 16.0}}, "ground_state": {"method": "r²SCAN+U", "program": "our DFT code", "energy_above_hull_meV_per_atom": 96, "magnetic_order": "antiferromagnetic"}, "run_times": {"this_property": ["Our DFT code, r²SCAN+U single point with Bader charges (20 atoms, 162 k-points, spin-polarised): 72 s on 16 vCPUs (AMD EPYC)."]}}